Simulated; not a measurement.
{"formula": "Cs2CdI3Br", "space_group": "Immm", "property": "refractive index and optical absorption", "method": {"name": "r²SCAN with spin–orbit coupling, by independent particles, with the shift that would give HSE06's gap without the coupling, and without excitons, local fields or phonons", "program": "dft", "known_error": "In our tests it missed 15 measured gaps of compounds of Tl, Pb or Bi by 0.4 eV on average, mostly too low, and eight refractive indices were 4% too high."}, "notes": ["Each transition is smeared by 0.1 eV, which limits how well an onset is placed.", "The onsets share the error of HSE06's gap. In our tests on 31 oxides and halides of Zn, Cd, Ga, In, Ge, Sn or Sb, HSE06's gap was nearly always narrower than the measured one, by 0.55 eV on average.", "The remaining notes are on the crystal's structure and ground state.", "The gap of a halide in r²SCAN+rVV10 is typically 25 to 35% too narrow, by our tests.", "With spin–orbit coupling a gap in r²SCAN+rVV10 is usually too narrow, so it needn't be nearer the real one than the gap without."], "values": {"refractive_index_at_long_wavelengths": 1.91, "electronic_permittivity": 3.65, "refractive_index_at_589_nm": 2.0, "refractive_index_at_589_nm_by_polarisation": {"along a": 1.94, "along b": 2.02, "along c": 2.03}, "birefringence_at_long_wavelengths": 0.055, "birefringence_at_589_nm": 0.083, "abbe_number": null, "onset_of_direct_absorption_at_1_per_μm_eV": 2.72, "onset_above_band_gap_eV": 0.23, "onset_of_direct_absorption_at_10_per_μm_eV": 3.83, "direct_absorption_at_589_nm_per_μm": 0, "efficiency_of_an_ideal_solar_cell_0.5_μm_thick_by_direct_absorption_percent": 7.6}, "structure": {"cell": {"a": 5.614, "b": 5.864, "c": 18.705}, "sites": [["Cs", "4i", 0, 0, 0.3622], ["Cd", "2a", 0, 0, 0], ["I", "2d", 0.5, 0, 0.5], ["I", "4i", 0, 0, 0.1586], ["Br", "2b", 0, 0.5, 0.5]], "relaxed_in": "r²SCAN+rVV10", "starting_structure": "a calculated one from the Alexandria database"}, "ground_state": {"method": "r²SCAN+rVV10", "program": "dft", "energy_above_hull_meV_per_atom": 21, "magnetic_order": "none"}, "notes_on_the_results": {"notes": ["Every transition is moved up by 0.49 eV, which without the coupling would make the least direct gap 2.95 eV, as in HSE06. The coupling narrows r²SCAN's least direct gap by 0.28 eV, to 2.18 eV, which the shift makes 2.67 eV. It narrows r²SCAN's band gap by 0.22 eV, and the same change turns the 2.70 eV in HSE06 into 2.48 eV.", "Some polarisation reaches 1 per μm at 2.70 eV, and at 2.79 eV all of them do, a spread of 0.09 eV. By axis, it is first reached at 2.79 eV along a, 2.71 eV along b and 2.70 eV along c.", "Up to 10 eV, the mean ε₂, smoothed by 0.1 eV, has peaks of 4.1 at 6.2 eV and 5.1 at 7.4 eV.", "The mean index rises by 0.0992 from 656 to 486 nm, for an Abbe number of 10.1, which doesn't count, since the crystal absorbs at or near those wavelengths.", "Sunlight (AM1.5G) offers 6.4 mA/cm² above the band gap of 2.48 eV, of which a film 500 nm thick on a mirror, with no reflection at its front, absorbs 3.8 by direct transitions. With only the radiative loss of a perfect absorber with that gap, a film's efficiency would be 7.6%.", "Without the coupling, by the same functional and shift, absorption would reach 1 per μm at 2.98 eV, which is 0.28 eV above its band gap of 2.70 eV; the spread between polarisations would be 0.08 eV; the index at 589 nm would be 1.98; the Abbe number would be 13.4; a film's efficiency would be 4.3%."]}, "run_times": {"this_property": ["r²SCAN single point, 2 runs (7 atoms): 11 s (32 k-points) and 21 s (147 k-points) on 4 vCPUs (Intel Xeon).", "r²SCAN single point with band energies, 2 runs (7 atoms, 32 k-points): 11 s (bands at 61 k-points) and 16 s (bands at 30 k-points) on 4 vCPUs.", "HSE06 single point with band energies (7 atoms, 32 k-points, bands at 4 k-points): 19 s on 16 vCPUs (Intel Xeon).", "r²SCAN+SOC single point with band energies (7 atoms, 32 k-points, with a search for the band edges over many further k-points): 13 s on 16 vCPUs (Intel Xeon).", "r²SCAN+SOC single point with independent-particle optics (7 atoms, 72 k-points, 1,944-point k-mesh for the optics, 198 bands): 11 min on 16 vCPUs (Intel Xeon).", "r²SCAN single point with independent-particle optics (7 atoms, 72 k-points, 1,944-point k-mesh for the optics, 99 bands): 73 s on 16 vCPUs (Intel Xeon).", "r²SCAN single point with independent-particle optics (7 atoms, 64 k-points, 99 bands, k·p interpolation between the k-points): 76 s on 4 vCPUs (Intel Xeon).", "Together these used 3.4 vCPU-hours."]}}